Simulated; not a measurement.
{"formula": "Li2CaTiO4", "space_group": "I-42m", "property": "Bader charges", "method": {"name": "r²SCAN, with Bader's analysis of the density", "program": "our DFT code", "known_error": "In our tests on over 100 crystals, our DFT code's and VASP's mean charges of an element differed by 0.01 e in the median, and by about 0.3 e at most, in perchlorates, where our DFT code's match a calculation with all the electrons."}, "notes": ["A Bader charge is not an oxidation state: in a salt it's usually smaller, and in an alloy it also counts how the atoms share the space.", "Our own script averages the atoms' charges, and gives any maximum of the density on a bond between two like atoms of a non-metal or metalloid to those atoms.", "The remaining notes are on the crystal's structure and ground state.", "In a wide-gap oxide of Ti, V, Nb, Ta, Mo or W, the gap in r²SCAN is typically 0 to 15% below the measured edge of absorption, by our tests."], "values": {"mean_charges_e": {"Li": 0.89, "Ca": 1.59, "Ti": 2.2, "O": -1.39}, "mean_basin_volumes_Å3": {"Li": 3.0, "Ca": 12.0, "Ti": 7.8, "O": 15.7}}, "structure": {"cell": {"a": 5.171, "c": 6.644}, "sites": [["Li", "4d", 0, 0.5, 0.25], ["Ca", "2a", 0, 0, 0], ["Ti", "2b", 0, 0, 0.5], ["O", "8i", 0.2079, 0.2079, 0.3485]], "relaxed_in": "r²SCAN", "starting_structure": "a calculated one, made by putting other elements into a structure from the Materials Project or the Crystallography Open Database and relaxing it with the learned potential PET-OMat"}, "ground_state": {"method": "r²SCAN", "program": "our DFT code", "energy_above_hull_meV_per_atom": 25, "magnetic_order": "none"}, "run_times": {"this_property": ["Our DFT code, r²SCAN single point with Bader charges (8 atoms, 432 k-points): 12 s on 4 vCPUs (Intel Xeon)."]}}